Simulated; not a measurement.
{"material": "amorphous SiO₂/largely crystalline HfO₂ with an oxide layer of 50% Ac and 50% Ge", "family": "dipole layers between amorphous silica and largely crystalline hafnia", "design": {"dopant": "Ge", "codopant": "Ac", "share": 50}, "added_cations_1e14_per_cm2": {"Ac": 3.63, "Ge": 3.63}, "method": "Learned potentials made this structure. NEP89 quenched the two films, and PET-MAD relaxed them, and then, with every mass set to 25 u, melted the middle of the stack at 5000 K, held it at 3200 K for 4.5 ps, cooled it to 1400 K in 9 ps and then to 100 K, and relaxed it. r²SCAN at 500 eV (PAW, Γ point, dipole correction) then relaxed it for up to 12 steps, towards 0.12 eV/Å. Atoms tagged 0 stayed where the potentials put them, and those tagged 2 moved as one body. The undoped stacks' and crystalline oxides' values were calculated beforehand in the DFT code, with the same PAW files. A threshold shift is the vacuum step of a blank, which is the same stack with a layer of HfO₂, less this stack's.", "check_against_measurements": "This method missed its check: for six elements, differences between mean shifts were 0.32 V off, where 0.25 was allowed and predicting no change gives 0.44. That supports a large change's direction, and not its size. The other quantities are unchecked. No measured shift was compared for Ac. No measured shift was compared for Ge.", "limits": "There is no silicon channel, gate metal or fixed charge, and the layer was put at the interface by hand. The potentials have no explicit long-range electrostatics. PET-MAD's energies favour large dipoles more than r²SCAN's do, so it probably exaggerates differences between layers. The slab's free faces can set its gap. The melt's height is fixed by an assumed volume for each oxide, which the added thickness mostly repeats.", "note": "This is one small glass. Its step scatters from glass to glass by 0.6 to 1.2 V, depending on the layer, so only the mean of many is a prediction. A state's shares are as the DFT code divides it among the atoms, and another division would give other shares.", "zero_of_the_shifts": "The blank only adds HfO₂ to HfO₂, which should shift nothing, yet its vacuum step lies 0.26 ± 0.05 V from that of the stack with no layer, for an unknown cause. So the zero of these shifts is unsure by about that much, and those from the blank were mostly more negative than the measured ones.", "threshold_shift_of_all_cells_V": {"mean": -0.442, "standard_error": 0.082, "cells": 124, "mean_from_the_stack_with_no_layer": -0.177}, "r2SCAN": {"vacuum_step_hafnia_less_silica_eV": -1.232, "slab_gap_eV": 4.032, "highest_filled_state_shares": {"O": 0.94, "Si": 0.03, "Hf": 0.0, "Ac": 0.02, "Ge": 0.0}, "lowest_empty_state_shares": {"O": 0.58, "Si": 0.02, "Hf": 0.18, "Ac": 0.02, "Ge": 0.2}, "threshold_shift_V": -0.673, "largest_force_left_eV_per_angstrom": 0.117, "dopants": {"Ac": {"effective_coordination_number": 5.21, "oxygen_bond_angstrom": 2.514, "share_of_its_oxygens_on_Si": 0.75, "share_of_its_oxygens_on_Hf": 0.35}, "Ge": {"effective_coordination_number": 3.98, "oxygen_bond_angstrom": 1.753, "share_of_its_oxygens_on_Si": 0.21, "share_of_its_oxygens_on_Hf": 0.57}}, "Si_O_Si_bridges": 39, "oxygens_on_one_Si": 18, "O_O_bonds": 0}, "structure_from_the_learned_potentials": {"cell_angstrom": [10.5, 10.5, 30.0], "elements": "O O O O O Si O Si O O O O Si O Si O Si O Si O O O O Si O Si Si Si O Si O O O Si O Si Si O Si Si O O Si O O Si O Si O O O O O O O Si Si O O O O Si O O O O O O Si O O Si O Hf O O O O Hf Hf O O Hf O O Hf O O Hf O Hf O O O O O Hf O Hf O O O O O O O Hf O O O Hf Hf Hf O O Hf O Hf Hf O O O Hf Hf Hf O O O O O O Hf Hf Hf O O Hf O O O O O O Hf O Ac O O Ac O O Ge O O Ge Ge Ac O O O O O O Ge O Ac", "tags": "0001011101010110011000000001011011100000001011011100110001011111101111011222212112112211212122221211222212212112211212122211112221121112111112121111111111111111111111", "positions_angstrom": [[1.98, 3.914, 8.192], [7.871, 2.614, 8.31], [5.545, 5.747, 6.814], [4.052, 6.309, 9.891], [4.013, 0.08, 6.234], [1.534, 1.162, 12.404], [3.628, 7.612, 12.278], [1.917, 4.222, 11.577], [9.98, 6.447, 5.432], [1.433, 2.734, 12.035], [4.756, 4.007, 8.582], [6.707, 3.38, 13.006], [0.583, 4.335, 8.922], [7.46, 9.716, 9.613], [3.986, 7.713, 10.734], [0.914, 9.46, 9.172], [7.845, 2.907, 6.695], [2.452, 0.857, 13.745], [2.287, 10.146, 9.685], [8.814, 4.104, 6.174], [8.344, 1.584, 5.86], [6.611, 7.559, 8.491], [1.002, 4.284, 5.778], [5.262, 9.753, 6.85], [1.362, 9.98, 6.658], [8.335, 0.04, 6.382], [10.143, 5.045, 6.273], [9.607, 9.872, 13.198], [5.351, 8.254, 6.227], [8.715, 5.234, 18.673], [0.083, 0.583, 12.718], [2.798, 0.661, 8.486], [8.093, 5.534, 12.522], [7.749, 0.092, 10.955], [9.97, 2.271, 15.82], [9.176, 7.733, 6.071], [5.084, 4.227, 7.012], [10.095, 8.07, 7.367], [2.203, 3.553, 6.604], [0.196, 9.522, 7.723], [6.27, 3.27, 6.444], [4.989, 9.603, 8.437], [6.131, 2.746, 14.437], [9.394, 0.018, 7.637], [8.799, 1.215, 10.437], [4.574, 4.765, 10.021], [2.123, 1.965, 6.299], [6.738, 7.673, 15.149], [8.535, 9.626, 12.003], [5.896, 4.834, 11.001], [6.756, 10.362, 6.721], [8.835, 9.25, 5.453], [5.832, 6.938, 16.286], [6.383, 0.568, 11.608], [10.26, 2.956, 9.094], [2.582, 0.539, 6.886], [6.294, 7.138, 6.944], [3.096, 8.791, 9.968], [7.734, 7.048, 6.263], [0.672, 4.822, 15.458], [8.223, 3.691, 10.694], [7.28, 4.352, 11.825], [7.062, 1.83, 19.196], [6.607, 9.202, 15.782], [2.237, 0.423, 11.123], [10.331, 5.324, 7.875], [3.457, 4.052, 10.996], [0.944, 4.863, 10.413], [8.775, 2.599, 9.641], [7.328, 2.276, 15.457], [3.7, 4.014, 6.196], [6.154, 8.857, 9.322], [5.62, 9.841, 20.538], [1.842, 7.323, 23.04], [5.34, 0.64, 24.568], [0.092, 0.953, 22.741], [5.339, 3.447, 24.506], [3.601, 2.398, 18.969], [8.843, 2.073, 23.035], [4.886, 8.967, 17.076], [1.789, 2.298, 20.862], [1.84, 0.64, 24.563], [2.01, 1.015, 19.006], [6.699, 8.642, 18.386], [5.343, 8.7, 24.514], [5.343, 7.324, 23.044], [2.11, 1.675, 16.694], [3.397, 6.242, 15.436], [3.593, 9.988, 24.139], [3.654, 9.695, 15.523], [0.094, 9.99, 24.137], [2.236, 9.693, 17.998], [3.591, 0.954, 22.748], [8.842, 5.887, 24.565], [5.337, 5.886, 24.567], [7.096, 8.732, 22.562], [3.73, 8.546, 20.341], [0.092, 6.206, 22.746], [0.71, 3.308, 16.898], [0.38, 0.116, 19.922], [1.84, 5.886, 24.561], [3.591, 6.207, 22.745], [1.838, 3.447, 24.5], [7.091, 6.208, 22.752], [0.83, 9.934, 15.694], [3.585, 3.476, 22.55], [0.089, 4.736, 24.13], [8.499, 9.869, 20.131], [0.091, 8.727, 22.559], [8.971, 2.321, 20.83], [0.214, 3.716, 20.385], [3.588, 4.737, 24.132], [5.34, 2.072, 23.038], [6.09, 7.562, 13.708], [5.003, 0.27, 17.695], [7.093, 9.99, 24.144], [5.314, 2.38, 21.001], [1.84, 2.072, 23.032], [7.028, 8.414, 20.427], [1.845, 8.698, 24.509], [8.84, 3.448, 24.504], [0.087, 3.478, 22.547], [8.284, 8.504, 17.258], [6.987, 3.555, 20.318], [10.447, 8.732, 20.429], [8.873, 7.534, 20.937], [7.09, 3.481, 22.552], [7.092, 0.958, 22.754], [8.843, 8.699, 24.517], [0.276, 2.295, 18.706], [1.791, 7.913, 20.738], [7.09, 4.737, 24.136], [5.174, 0.954, 19.507], [3.49, 3.718, 20.502], [1.844, 4.82, 20.331], [8.846, 0.641, 24.565], [9.008, 1.016, 19.263], [10.146, 4.61, 18.194], [5.225, 4.603, 19.874], [3.325, 0.024, 20.123], [8.626, 0.245, 17.255], [3.6, 8.73, 22.558], [8.815, 4.831, 20.294], [8.843, 7.326, 23.045], [4.065, 7.796, 18.489], [5.058, 9.949, 13.156], [10.152, 8.709, 18.192], [8.321, 7.378, 15.458], [4.415, 5.664, 13.431], [10.333, 8.478, 13.451], [1.0, 7.255, 16.482], [1.943, 5.812, 16.215], [5.182, 1.517, 14.133], [7.376, 4.361, 18.344], [8.638, 1.164, 15.711], [2.337, 0.375, 15.48], [10.018, 6.249, 13.65], [2.43, 4.58, 17.379], [8.462, 6.741, 18.236], [1.906, 5.224, 12.817], [5.493, 8.382, 10.726], [8.724, 10.454, 14.459], [5.378, 4.01, 15.158], [1.029, 8.88, 17.094], [5.344, 7.358, 20.937], [5.065, 5.011, 17.385]]}, "structure_after_r2SCAN": {"cell_angstrom": [10.5, 10.5, 30.0], "elements": "O O O O O Si O Si O O O O Si O Si O Si O Si O O O O Si O Si Si Si O Si O O O Si O Si Si O Si Si O O Si O O Si O Si O O O O O O O Si Si O O O O Si O O O O O O Si O O Si O Hf O O O O Hf Hf O O Hf O O Hf O O Hf O Hf O O O O O Hf O Hf O O O O O O O Hf O O O Hf Hf Hf O O Hf O Hf Hf O O O Hf Hf Hf O O O O O O Hf Hf Hf O O Hf O O O O O O Hf O Ac O O Ac O O Ge O O Ge Ge Ac O O O O O O Ge O Ac", "tags": "0001011101010110011000000001011011100000001011011100110001011111101111011222212112112211212122221211222212212112211212122211112221121112111112121111111111111111111111", "positions_angstrom": [[1.98, 3.914, 8.192], [7.871, 2.614, 8.31], [5.545, 5.747, 6.814], [4.055, 6.301, 9.859], [4.013, 0.08, 6.234], [1.548, 1.169, 12.331], [3.592, 7.627, 12.231], [1.951, 4.216, 11.538], [9.98, 6.447, 5.432], [1.441, 2.726, 11.929], [4.756, 4.007, 8.582], [6.662, 3.348, 12.908], [0.583, 4.335, 8.922], [7.468, 9.707, 9.58], [3.97, 7.704, 10.698], [0.914, 9.46, 9.172], [7.845, 2.907, 6.695], [2.454, 0.92, 13.676], [2.302, 10.123, 9.666], [8.814, 4.104, 6.174], [8.344, 1.584, 5.86], [6.611, 7.559, 8.491], [1.002, 4.284, 5.778], [5.262, 9.753, 6.85], [1.362, 9.98, 6.658], [8.335, 0.04, 6.382], [10.143, 5.045, 6.273], [9.668, 9.855, 13.091], [5.351, 8.254, 6.227], [8.762, 5.256, 18.534], [0.088, 0.606, 12.6], [2.798, 0.661, 8.486], [8.071, 5.518, 12.522], [7.757, 0.094, 10.916], [10.048, 2.272, 15.672], [9.176, 7.733, 6.071], [5.084, 4.227, 7.012], [10.095, 8.07, 7.367], [2.203, 3.553, 6.604], [0.196, 9.522, 7.723], [6.27, 3.27, 6.444], [4.989, 9.603, 8.437], [6.149, 2.727, 14.365], [9.394, 0.018, 7.637], [8.821, 1.201, 10.4], [4.593, 4.768, 10.005], [2.123, 1.965, 6.299], [6.796, 7.727, 14.973], [8.532, 9.621, 11.958], [5.927, 4.859, 10.948], [6.756, 10.362, 6.721], [8.835, 9.25, 5.453], [5.937, 7.005, 16.159], [6.39, 0.599, 11.53], [10.26, 2.956, 9.094], [2.582, 0.539, 6.886], [6.294, 7.138, 6.944], [3.092, 8.748, 9.878], [7.734, 7.048, 6.263], [0.749, 4.825, 15.33], [8.252, 3.697, 10.675], [7.288, 4.348, 11.789], [7.141, 1.834, 19.049], [6.641, 9.261, 15.59], [2.308, 0.387, 11.106], [10.331, 5.324, 7.875], [3.491, 4.039, 10.971], [0.963, 4.884, 10.398], [8.781, 2.594, 9.634], [7.41, 2.258, 15.305], [3.7, 4.014, 6.196], [6.156, 8.858, 9.319], [5.69, 9.852, 20.369], [1.921, 7.349, 22.869], [5.418, 0.666, 24.397], [0.17, 0.979, 22.57], [5.417, 3.473, 24.335], [3.694, 2.409, 18.808], [8.921, 2.099, 22.864], [4.957, 8.976, 16.898], [1.866, 2.31, 20.701], [1.918, 0.666, 24.392], [2.086, 1.029, 18.848], [6.796, 8.736, 18.22], [5.422, 8.726, 24.343], [5.421, 7.35, 22.873], [2.165, 1.677, 16.604], [3.5, 6.25, 15.418], [3.671, 10.015, 23.968], [3.649, 9.678, 15.41], [0.172, 10.017, 23.966], [2.278, 9.672, 17.893], [3.67, 0.98, 22.577], [8.921, 5.914, 24.394], [5.416, 5.912, 24.396], [7.174, 8.758, 22.392], [3.809, 8.577, 20.168], [0.17, 6.232, 22.574], [0.767, 3.323, 16.756], [0.452, 0.125, 19.755], [1.919, 5.913, 24.39], [3.67, 6.233, 22.574], [1.917, 3.473, 24.329], [7.17, 6.234, 22.581], [0.862, 9.971, 15.593], [3.664, 3.503, 22.379], [0.168, 4.762, 23.959], [8.587, 9.895, 20.033], [0.17, 8.753, 22.388], [9.045, 2.342, 20.679], [0.27, 3.741, 20.22], [3.666, 4.763, 23.96], [5.419, 2.098, 22.868], [6.091, 7.599, 13.565], [5.054, 0.284, 17.522], [7.172, 10.016, 23.972], [5.385, 2.383, 20.837], [1.919, 2.098, 22.861], [7.11, 8.432, 20.24], [1.923, 8.724, 24.338], [8.919, 3.474, 24.333], [0.165, 3.504, 22.376], [8.351, 8.517, 17.07], [7.051, 3.564, 20.156], [10.524, 8.741, 20.258], [8.954, 7.549, 20.772], [7.168, 3.507, 22.382], [7.17, 0.984, 22.583], [8.922, 8.725, 24.346], [0.339, 2.321, 18.567], [1.872, 7.926, 20.593], [7.168, 4.764, 23.965], [5.253, 0.961, 19.324], [3.558, 3.724, 20.334], [1.902, 4.826, 20.186], [8.925, 0.667, 24.394], [9.087, 1.018, 19.122], [10.184, 4.634, 18.038], [5.293, 4.627, 19.77], [3.406, 0.052, 19.966], [8.712, 0.266, 17.133], [3.679, 8.756, 22.387], [8.879, 4.858, 20.155], [8.921, 7.352, 22.874], [4.166, 7.82, 18.343], [5.008, 9.964, 13.057], [10.203, 8.684, 18.042], [8.384, 7.435, 15.273], [4.487, 5.642, 13.347], [10.462, 8.499, 13.286], [1.058, 7.268, 16.3], [2.002, 5.812, 16.11], [5.154, 1.522, 14.132], [7.435, 4.363, 18.212], [8.718, 1.162, 15.576], [2.373, 0.395, 15.376], [10.1, 6.254, 13.506], [2.457, 4.584, 17.294], [8.477, 6.764, 18.108], [1.963, 5.192, 12.79], [5.476, 8.383, 10.708], [8.843, 10.391, 14.407], [5.456, 4.017, 15.096], [1.086, 8.878, 16.949], [5.43, 7.388, 20.775], [5.093, 5.064, 17.262]]}, "run_times": ["melt and quench of 2 cells with the learned potential PET-MAD, 64 runs (166 atoms): 2,563 to 6,130 s each on 4 vCPUs (AMD EPYC, Intel Xeon).", "r²SCAN relaxation, 128 runs (166 atoms): 280 to 3,673 s each on 16 vCPUs (AMD EPYC, Intel Xeon).", "HSE06 single point, 4 runs (166 atoms): 729 to 1,142 s each on 16 vCPUs (AMD EPYC)."]}